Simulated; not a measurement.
{"formula": "Ga2Se3", "space_group": "Cc", "property": "point defect", "of": {"defect": "Fe on Ga's site", "site": ["Ga", "4a", 0.032, 0.2514, 0.5036]}, "method": {"name": "HSE06 supercell at one k-point, with the atoms held where r²SCAN left them after a search in PBEsol, and corrected for its size", "program": "VASP 6.6.1, with our DFT code for the band gap and the permittivities, and pydefect 0.10.1 for the correction", "known_error": "Twelve levels of V to Ni in five semiconductors, none an oxide or halide, lay 0.2 eV too near the valence band on average and up to 0.75."}, "notes": ["Where Fe has a partly filled d or f shell, its levels are less sure, since its structures and spins are r²SCAN's, and a hybrid too can misplace such a shell.", "Only the nearest neighbours are listed, so longer bonds may be left out.", "The remaining notes are on the crystal's structure and ground state.", "The gap in r²SCAN is typically 20 to 30% too narrow, by our tests."], "caution": "The crystal's structure or ground state is in some doubt; see the notes after the results.", "values": {"host_band_gap_eV": 2.11, "stable_charges": [0, -1], "transition_levels": [{"charges": "0/-1", "above_valence_band_eV": 0.75, "below_conduction_band_eV": 1.36}]}, "structure": {"cell": {"a": 6.727, "b": 11.829, "c": 6.696, "beta": 108.6}, "sites": [["Ga", "4a", 0, 0.085, 0], ["Ga", "4a", 0.032, 0.2514, 0.5036], ["Se", "4a", 0.1342, 0.4146, 0.3631], ["Se", "4a", 0.145, 0.2565, 0.8898], ["Se", "4a", 0.1617, 0.0782, 0.3849]], "relaxed_in": "r²SCAN", "starting_structure": "a measured one from the Crystallography Open Database"}, "ground_state": {"method": "r²SCAN", "program": "our DFT code", "energy_above_hull_meV_per_atom": 0, "magnetic_order": "none"}, "notes_on_the_results": {"notes": ["Charges from +3 to −3 were calculated, in a supercell of 50 atoms whose images lie 10.9 Å apart. There, at one mean-value k-point, away from Γ, VASP relaxed 35 defect structures with PBEsol, and then, with r²SCAN, the best at each charge that the defect held. A relaxation stops, often at its first step in the second functional, once it is predicted to gain under 4 meV more in the first or 8 meV in the second, and that gain is counted. One that runs out of steps may have up to 50 meV left. The size correction (after Kumagai and Oba) uses a static permittivity of 9.5 to 12.0 by axis. Of two sites it is on the one that is lowest at a charge of −1, by 0.04 eV in PBEsol. Its other charges were started only there, and on another site its levels may differ.", "VASP then ran HSE06 on four of the defect's structures and on the perfect cell, with the atoms held. Those are the states that were stable in r²SCAN or might become so, and the hybrid hasn't tested any other charge. The valence-band top is the perfect cell's highest level, moved by r²SCAN's step from its k-point to the true top, and the gap of 2.1 eV is HSE06's by our DFT code.", "As the Fermi level rises through the gap, the defect's charge goes from 0 to −1. (0/−1) lies 0.75 eV above the valence-band top and 1.36 eV below the conduction-band bottom. No positive state was found to be stable in the gap (though the crossing (+1/0) lies only 0.25 eV inside the valence band).", "Counting from the valence-band top, the study from r²SCAN's energies, in the same gap, has (0/−1) at 1.07 eV.", "At a charge of −1, with four unpaired electrons and 95% of the atoms' spin on one Fe, it has 4 Se at 2.37 to 2.47 Å, where Ga had 4 Se at 2.34 to 2.47 Å. At a charge of 0, with five unpaired electrons and 85% of the atoms' spin on one Fe, it has 4 Se at 2.32 to 2.45 Å, where Ga had 4 Se at 2.34 to 2.47 Å.", "The remaining notes are on the crystal's structure and ground state.", "Only estimates put some other structures of this formula higher, so one may still be lower. They rest partly on a stored DFT result in VASP's r²SCAN, shifted by a fit to the scale of our DFT code's r²SCAN, and partly on a structure that a learned potential relaxed, and DFT didn't."]}, "run_times": {"this_property": ["Our DFT code, r²SCAN single point (10 atoms, 36 k-points): 5 s on 4 vCPUs (AMD EPYC 9R05).", "Our DFT code, HSE06 single point with band energies (10 atoms, 36 k-points, bands at 1 k-point): 69 s on 16 vCPUs (AMD EPYC).", "Our DFT code, r²SCAN single point with band energies (10 atoms, 80 k-points, bands at 4 k-points): 47 s on 4 vCPUs (Intel Xeon).", "Our DFT code, r²SCAN DFPT Γ-point phonons, permittivity and Born charges with their ground state (10 atoms, 4×4×4 k-mesh, 6×6×6 k-mesh for the density and further k-points of its own for the field's response): 2.1 min on 16 vCPUs (AMD EPYC).", "pydefect, finite-size charge corrections, 42 runs: 1 to 4 s each on 4 vCPUs (AMD EPYC), summing to 99 s.", "Its runs, timed or not, include those on the perfect crystal, and the semilocal search for the defect's structures."]}}